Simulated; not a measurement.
{"formula": "GdAlH6", "space_group": "R-3m", "property": "band gap", "method": {"name": "HSE06, without phonons or spin–orbit coupling", "program": "dft", "known_error": "In our tests on 150 semiconductors to which it gave 1 to 4 eV, HSE06 missed the measured gap by 0.3 eV on average, and was up to about 1 eV too narrow in ionic ones."}, "notes": ["Whether the gap is direct is judged in the zone of the magnetic cell, which is twice as large as the crystal's primitive cell and folds its bands.", "HSE06 with spin–orbit coupling isn't set up here for magnets.", "The remaining notes are on the crystal's structure and ground state.", "r²SCAN can choose the wrong magnetic order, or give one to a crystal that really has none."], "values": {"band_gap_eV": 3.17, "gap_type": "indirect", "least_direct_gap_eV": 3.36, "band_gap_with_spin_orbit_eV": null}, "structure": {"cell": {"a": 6.292, "c": 6.042}, "sites": [["Gd", "3a", 0, 0, 0], ["Al", "3b", 0, 0, 0.5], ["H", "18h", 0.1208, 0.8792, 0.6808]], "relaxed_in": "r²SCAN", "starting_structure": "a calculated one, made by putting other elements into a structure from the Materials Project or the Crystallography Open Database and relaxing it with the learned potential PET-OMat"}, "ground_state": {"method": "r²SCAN", "program": "dft", "energy_above_hull_meV_per_atom": 14, "band_gap_eV": 2.72, "magnetic_order": "antiferromagnetic"}, "run_times": {"this_property": ["HSE06 single point with band energies (16 atoms, 4×4×4 k-mesh, bands at 3 k-points, spin-polarised): 18 s on 16 vCPUs (Intel Xeon).", "PBEsol+U single point (16 atoms, 3×3×3 k-mesh, spin-polarised): 5 s on 4 vCPUs (Intel Xeon).", "HSE06 single point (16 atoms, 4×4×4 k-mesh, spin-polarised): 10 s on 16 vCPUs (Intel Xeon).", "Together these used 7.8 vCPU-minutes."]}}